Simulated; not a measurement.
{"material": "amorphous La₄₉Si₄₅Ti₆ oxide", "family": "silicate, aluminate and oxynitride glasses", "design": {"Al": 0, "Mg": 0, "Sr": 0, "La": 49, "Y": 0, "Sc": 0, "Ta": 0, "Ti": 6, "nitrogen": 0}, "nominal_atomic_percent": {"La": 17.79, "Si": 16.33, "Ti": 2.18, "O": 63.7}, "method": "A learned potential (a NEP fitted to r²SCAN) cooled 16 melts of about 400 atoms from 3626 K at 7 K/ps in LAMMPS. Anions were kept from pairing in the melts, and any percentage of N in the name is of the anions. The densities and neighbours are the potential's, at 300 K, over the 16 that stayed amorphous. The mean coordination counts the anions around a cation, which lie within 3.2 Å of La, 2.1 Å of Si and 2.55 Å of Ti. The neighbours are counted in the same way. The rest are means over small cells, which the potential quenched faster. r²SCAN in the DFT code relaxed the atoms without spin, in a cell whose volume the potential had set, and HSE06 was run on the result. A gap lies between a cell's highest filled and lowest empty levels at Γ, so tail and defect states count. The formation energy is from the elements' crystals and O₂ and N₂ molecules, with no correction. The quench is many orders of magnitude faster than any real melt's, and the glass has no hydrogen or pores, so a deposited film may be denser or lighter. This composition may crystallise or unmix when it is really melted.", "check_against_measurements": {"summary": "This method's density was compared with 56 measurements on bulk silicate, aluminate and oxynitride glasses, of which 23 were new after the potential's last refit. It was 4% low on average and 11% low at worst, in the only glass with Ta, and a change between two glasses was off by 3.7% (root mean square). Only one glass had Ti, and every one with nitrogen also had Mg, Sr, Sc, Y or La. The number density is the same quantity over the known mean mass, so it has the same errors. No deposited film was compared, and nor was any gap, formation energy or coordination number.", "properties": {"density": {"bar": "met", "least_change_taken_as_resolved": "8%"}, "number density": {"bar": "met", "least_change_taken_as_resolved": "8%"}}}, "density_g_per_cm3": {"mean": 4.567, "standard_error": 0.013}, "atoms_per_nm3": {"mean": 67.855, "standard_error": 0.18}, "mean_coordination": {"mean": 5.72, "standard_error": 0.015}, "formation_energy_ev_per_atom": {"mean": -3.37, "standard_error": 0.005}, "r2scan_gap_ev": {"mean": 4.0, "standard_error": 0.053}, "hse06_gap_ev": {"mean": 5.292, "standard_error": 0.05}, "each_glass_density_g_per_cm3": [4.709, 4.557, 4.547, 4.561, 4.523, 4.579, 4.538, 4.583, 4.519, 4.646, 4.54, 4.527, 4.594, 4.563, 4.566, 4.514], "neighbours": {"La": {"O": {"number": 7.371, "distance_angstrom": 2.574}}, "Si": {"O": {"number": 4.0, "distance_angstrom": 1.638}}, "Ti": {"O": {"number": 5.137, "distance_angstrom": 1.944}}}, "small_cells": {"asked": 6, "relaxed": 6, "with_hse06": 6, "whose_relaxation_ended_early": 0, "with_crystalline_order": 0}, "run_times": ["a learned potential's quench at 7 K/ps in LAMMPS, 4 melts to a run, 4 runs (397 to 402 atoms): 2,905 to 3,108 s each on 4 vCPUs (AMD EPYC).", "a learned potential's quench of 6 small cells in LAMMPS (80 atoms): 340 s on 4 vCPUs (AMD EPYC).", "r²SCAN relaxation, 6 runs (77 to 80 atoms): 44 to 117 s each on 16 vCPUs (Intel Xeon).", "r²SCAN single point, 6 runs (77 to 80 atoms): 9 to 20 s each on 16 vCPUs (Intel Xeon).", "HSE06 single point, 6 runs (77 to 80 atoms): 23 to 45 s each on 16 vCPUs (Intel Xeon)."]}